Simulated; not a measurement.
{"formula": "Y4GaSnO", "space_group": "Cmcm", "property": "plasma frequency and Fermi velocity", "method": {"name": "r²SCAN", "program": "The DFT code and BoltzTraP2 26.3.1", "known_error": "In our tests on 28 metals, its plasma frequencies missed the measured ones by 13% in the median and were mostly too high, most of all in the magnets Fe and FeSn, at 1.7 and 2.6 times the measured."}, "notes": ["BoltzTraP2 interpolated the bands from 763 irreducible k-points. The sums over the Fermi surface are at 300 K, without spin–orbit coupling. The plasma frequency is Drude's, unscreened. All electrons are taken to have one mean free path λ, which isn't calculated. Correlations that make electrons heavier are left out.", "These are the figures of the magnetic order that is given, and can change much with that order."], "caution": "The crystal's structure or ground state is in some doubt; see the notes after the results.", "values": {"plasma_frequency_eV": 1.96, "rms_fermi_velocity_1e5_m_per_s": 2.29, "resistivity_times_mean_free_path_1e-16_ohm_m2": 32.5, "lowest_plasma_frequency_eV": 1.71, "highest_plasma_frequency_eV": 2.16, "resistivity_times_mean_free_path_along_best_axis_1e-16_ohm_m2": 27.1, "resistivity_times_mean_free_path_along_worst_axis_1e-16_ohm_m2": 43.2, "spin_polarisation_of_current_percent": 40}, "structure": {"cell": {"a": 6.389, "b": 16.525, "c": 6.402}, "sites": [["Y", "4c", 0, 0.064, 0.25], ["Y", "4c", 0, 0.4183, 0.25], ["Y", "8d", 0.25, 0.25, 0], ["Ga", "4c", 0, 0.8822, 0.25], ["Sn", "4c", 0, 0.6099, 0.25], ["O", "4c", 0, 0.2704, 0.25]], "relaxed_in": "r²SCAN", "starting_structure": "a calculated one from the Alexandria database"}, "ground_state": {"method": "r²SCAN", "program": "dft", "energy_above_hull_meV_per_atom": 94, "magnetic_order": "ferromagnetic"}, "notes_on_the_results": {"notes": ["The plasma frequency is 2.16 eV along c, 1.97 along a and 1.71 along b, with a root mean square of 1.96.", "The resistivity times λ is 27.1 × 10⁻¹⁶ Ω m² along c, 31.0 along a and 43.2 along b, with a harmonic mean of 32.5.", "The mean plasma frequency is 1.64 eV for the majority spin and 1.07 eV for the minority spin, which add in squares. In these sums the two spins have 0.57 and 0.10 states per eV and atom, with root-mean-square velocities of 2.09 and 3.22 × 10⁵ m/s. With one relaxation time, the current's spin polarisation is 40%, in favour of the majority spin.", "The remaining notes are on the crystal's structure and ground state.", "DFT often gives a metal weak moments that the real one lacks, so this one's may not be real."]}, "run_times": {"this_property": ["r²SCAN single point with band energies, 7 runs (14 atoms, 270 k-points, spin-polarised): from 32 s (bands at 268 k-points) to 96 s (bands at 320 k-points) on 16 vCPUs, summing to 6.5 min.", "BoltzTraP2, band interpolation and Boltzmann transport, 4 runs (14 atoms, 15 bands): from 4 s (42 irreducible k-points) to 6 s (763 irreducible k-points) on 4 vCPUs (Intel Xeon), summing to 18 s.", "Together these used 1.8 vCPU-hours."]}}